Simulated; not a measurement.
{"series": "Selective deposition: a molecule's loss from a layer of each inhibitor on W(110), with half a layer of O in threefold hollows (2×1), by heat", "what_changes": "the inhibitor", "about": "These values are gathered from the members' own records, and the series may have further members that aren't given here. A pair of members is compared in the methods that have both. The methods disagree on it if two put it in opposite orders, each by more than any stated margin, and it's otherwise too close to tell if one is within that margin. Signs are counted likewise. A percentage is null where the mean size is within the margin. Agreement between methods doesn't show that they're right.", "quantities": [{"quantity": "the energy of the fastest reaction's top, from the reactants, in eV", "methods_and_checks": ["Each member is the first loss from one small, full layer, of a molecule from its better-held half (or of the nearest pairs, for a disulfide). A molecule's going back as it came is left out of the losses by heat. Which sorts were searched depends on what lies near those molecules, such as a proton of the face's, so a difference between members may be their packings' doing. A lower path, or another reaction altogether, may exist. Plane-wave PAW DFT on slabs in the DFT code. Learned potentials proposed the structures, r²SCAN+rVV10 converged them, and any other method is a single point on those. Energies have no zero-point terms. The fastest of the searched reactions is taken for each member, by transition-state theory at 250 °C and 10 Pa, so its sort can change along the series. No rate can exceed the gas's collisions with a site. A star marks what is bound to the surface, and an amorphous face is one small patch, whose sites may not be typical. A product can fall back until its by-product leaves, or until a further step uses it up, which is assumed to take a second. An H atom that splits off an arriving molecule on a metal is assumed not to return. This method's transition states missed our check against measurements: r²SCAN+rVV10 put 18 of 19, mostly of small molecules on silicon and metals, lower against the gas than experiments do, and was off by 0.38 eV on average (76% of their mean size, or 3.7 decades in a rate at 250 °C), and rev-vdW-DF2 by 0.30 eV (59%). A second check judged r²SCAN+rVV10's mean errors by pass marks that we fixed beforehand. Its measurements are mostly of small molecules, and its desorptions mostly of weakly bound ones, near 200 K. The 55 free-energy barriers to desorption from metals were 22% off, mostly too high, which passes, but is no better than guessing one value for all (rev-vdW-DF2 was 30% off, mostly too low, and misses). Without Au and Ag r²SCAN+rVV10's error is 32%, which would miss. The 31 on bare oxides and graphite were 18% off, which passes (rev-vdW-DF2 was 29% off, and misses). The 20 prefactors of desorption were 1.5 decades off, mostly too high, which only just passes, but is no better than guessing one value for all. The 16 free-energy barriers to a first reaction on metals were 26% off, mostly too low, which misses (rev-vdW-DF2 was 26% off, mostly too low, and misses). The 14 free-energy barriers to a layer's decomposition on metals were 51% off, mostly too high, which misses, and is no better than guessing one value for all (rev-vdW-DF2 was 50% off, and misses). The worst was four times too high, in a perfect layer that left its fragments no free site, and 3 more layers gave no value. The 10 chances that a precursor reacts at a collision were 4.2 decades off, too high in 8, which misses, and is no better than guessing one value for all (rev-vdW-DF2 was 4.0 decades off, too high in 8, and misses). About half of those references are our estimates from the dose that saturates a face, whereas the calculation is for its best site. The 12 chances that H₂ or CH₄ reacts at a collision with a metal were 1.6 decades off, too high in 12, which passes (rev-vdW-DF2 was 1.0 decades off, too high in 10, and passes). The 43 full layers' densities were 27% off, which misses. On metals the outcome was right for 42 of 43 molecules that react on heating, and 18 of 27 that leave whole, which misses. Another 5 of its slowest cases hadn't ended. No rate was checked for a precursor of Mo, Ru or Hf, on a native oxide, or for any precursor on a layer. These are calculated steps on ideal slabs, and no forecast of whether or where a film grows, even where the methods agree. A rule that we built on such steps called 22 of 50 published cases of selective deposition rightly (44%), where always saying “no selectivity” gets 25."], "members": [{"member": "BuSH [butanethiol]", "note": "C₄H₉S* → C₄H₉* + S*. Its product is only a shoulder just past the saddle, and no settled form of it was found. Its cell is the wider one. This scission counts as the fastest, as its top is crossed far more often than any other loss is completed. The layer is crowded, in that its weakest molecule gains 1.0 eV less than a lone one in r²SCAN+rVV10. Any one molecule's loss can relieve that, so a fast loss may only thin the layer. In C₄H₉S* → C₄H₉* + S* nothing was followed to the gas. Its products lie where the path ended, which may be far above their lowest places. So the molecule may decompose nearly as fast as it crosses that top. ", "r²SCAN+rVV10": 0.9, "rev-vdW-DF2": 0.95, "optB88-vdW": 0.92}, {"member": "SiMe₃(NMe₂) [(dimethylamino)trimethylsilane]", "note": "C₃H₉Si* → CH₃* + C₂H₆Si*. Its cell is the wider one. In C₃H₉Si* → CH₃* + C₂H₆Si* nothing was followed to the gas. Its products lie where the path ended, which may be far above their lowest places. So the molecule may decompose nearly as fast as it crosses that top. Only the scission of one of each molecule's Si–C bonds was searched. Its other bonds may part far sooner.", "r²SCAN+rVV10": 1.88, "rev-vdW-DF2": 1.78, "optB88-vdW": 1.88}], "agreement": {"margin": 0.03, "all methods": {"on_each_member's_sign": {"agree": 2, "disagree": 0}, "on_each_pair's_order": {"agree": 1, "disagree": 0}}, "rev-vdW-DF2 against r²SCAN+rVV10": {"on_each_member's_sign": {"agree": 2, "disagree": 0}, "on_each_pair's_order": {"agree": 1, "disagree": 0}, "mean_difference": -0.025, "mean_absolute_difference_as_percent_of_the_mean_size": 5.4, "mean_absolute_difference_in_changes_between_members_as_percent_of_their_mean_size": 15.3}, "optB88-vdW against r²SCAN+rVV10": {"on_each_member's_sign": {"agree": 2, "disagree": 0}, "on_each_pair's_order": {"agree": 1, "disagree": 0}, "mean_difference": 0.01, "mean_absolute_difference_as_percent_of_the_mean_size": 0.7, "mean_absolute_difference_in_changes_between_members_as_percent_of_their_mean_size": 2.0}}}]}